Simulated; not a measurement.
{"formula": "Fe2IrPt8", "space_group": "C2/m", "property": "electric field gradients and quadrupole couplings", "method": {"name": "r²SCAN", "program": "dft", "known_error": "These runs use the DFT code's usual PAW data, as the ground state did."}, "notes": ["The gradients are for atoms at rest. Vzz is the tensor's principal value of largest size. A coupling is the size of eQVzz/h, for the isotope's tabulated quadrupole moment Q (Stone, IAEA, INDC(NDS)-0833, 2021). A site's number counts its element's sites in the structure's order.", "Spin–orbit coupling is left out, which can move the gradients at and beside Ir and Pt. In our tests it moved some heavy elements' by next to nothing, and Bi's in Bi₂Se₃ by over half.", "At Fe, Pt1, Pt2, Pt3 and Pt4, a coarser mesh of k-points may change the gradient by up to a quarter, or by 0.04 × 10²¹ V/m² where it is small.", "The gradients are those of the magnetic state, whose order, uneven filling of the orbitals or slight distortion can give a site a gradient or an asymmetry that the structure's symmetry forbids. Where it makes a site's atoms differ, the largest is given. An NQR line leaves out the hyperfine field of that order, which would split it.", "The remaining notes are on the crystal's structure and ground state.", "r²SCAN puts the magnetic metals Cr, Fe and Co too low in energy beside many of their compounds, so one that has been made can seem unstable, most of all where that element is among its competing phases.", "r²SCAN can give a metal moments that are too large, or that the real one lacks, and can choose the wrong order."], "values": {"sites": {"Fe": {"Vzz_1e21_V_per_m2": 1.33, "asymmetry": 0.79}, "Ir": {"Vzz_1e21_V_per_m2": -2.17, "asymmetry": 0.15, "Vzz_axis": "at 14° to its shortest bond (to Pt)", "isotope": "191Ir", "quadrupole_coupling_size_MHz": 42.8, "highest_NQR_line_MHz": 21.5}, "Pt1": {"Vzz_1e21_V_per_m2": 4.4, "asymmetry": 0.48}, "Pt2": {"Vzz_1e21_V_per_m2": -2.06, "asymmetry": 0.18}, "Pt3": {"Vzz_1e21_V_per_m2": 5.77, "asymmetry": 0.59}, "Pt4": {"Vzz_1e21_V_per_m2": 1.94, "asymmetry": 0.26}}}, "structure": {"cell": {"a": 14.014, "b": 3.903, "c": 6.189, "beta": 106.46}, "sites": [["Fe", "4i", 0.2759, 0, 0.3544], ["Ir", "2a", 0, 0, 0], ["Pt", "4i", 0.0977, 0, 0.4548], ["Pt", "4i", 0.1812, 0, 0.9142], ["Pt", "4i", 0.3559, 0, 0.7974], ["Pt", "4i", 0.4529, 0, 0.2693]], "relaxed_in": "r²SCAN", "starting_structure": "a calculated one from the Alexandria database"}, "ground_state": {"method": "r²SCAN", "program": "dft", "energy_above_hull_meV_per_atom": 78, "magnetic_order": "ferromagnetic"}, "notes_on_the_results": {"notes": ["By Löwdin's projections in the DFT code, Ir's d orbitals hold 7.98 electrons, and dxy + dx²−y² − (dxz + dyz)/2 − dz² is +0.05, with z along the axis of Vzz. These counts move charge from anions to cations, so they compare only between sites with like neighbours, and to about 0.03 electron. A positive imbalance makes Vzz more positive, but uneven p orbitals, which aren't counted, often outweigh it.", "The gradient at Pt1, Pt2, Pt3 and Pt4 is what is left of large parts that cancel.", "The gradient at Ir is less sure than the known error says.", "We haven't compared a gradient at Pt1, Pt2, Pt3 and Pt4 with measurement, so the known error doesn't cover it."]}, "run_times": {"this_property": ["r²SCAN single point with electric field gradients (11 atoms, 1,280 k-points, spin-polarised): 3.3 min on 16 vCPUs (Intel Xeon).", "r²SCAN single point with electric field gradients on a coarser k-mesh as a check (11 atoms, 600 k-points, spin-polarised): 67 s on 16 vCPUs (Intel Xeon).", "r²SCAN single point (11 atoms, 588 k-points, spin-polarised): 53 s on 16 vCPUs (AMD EPYC).", "Together these used 85 vCPU-minutes."]}}